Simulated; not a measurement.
{"material": "amorphous Nd₀.₇Y₀.₃O₁.₅ on 4H-SiC", "family": "amorphous insulators on GaN and silicon carbide", "design": {"channel": "4H-SiC", "host": "Nd", "guest": "Y", "share": 0.3, "nitrogen": 0}, "what": "one periodic stack of amorphous Nd₀.₇Y₀.₃O₁.₅ and 4H-SiC(0001), with two interfaces", "formula": "Nd25Y11C120H24O66Si120", "method": "Quenched from the melt with the learned potential PET-MAD, and partly relaxed in r²SCAN (our DFT code) with the channel's inner planes held. The barriers use this stack's line-up, HSE06 edges for the channel, and dielectric-dependent PBE0 edges for the vibrating glass. The channel is two mirrored halves, whose backs are capped with hydrogen and face each other across a gap.", "check_against_measurements": {"summary": "Barriers for holes were compared with 18 photoemission values from three groups, mostly of simple oxides on GaN. A change of insulator within one group's values was 0.63 eV off, against 1.03 eV for predicting no change, but among the metal oxides alone it was hardly better than predicting no change. Barriers for electrons failed the same check (1.6 eV off, no better than no change), and oxynitrides, the interface's own dipole and the other properties are unchecked.", "properties": {"barrier for holes": {"bar": "missed, with an error in a change of 0.63 eV, where 0.5 was allowed and predicting no change gives 1.03", "least_change_taken_as_resolved": "0.65 eV"}}, "failed": {"barrier for electrons": "an error in a change of 1.63 eV, against a bar of 0.50 and 1.60 for predicting no change"}}, "known_limit": "Against 12 measured cases on GaN and SiC, ten of this method's conduction edges were within about 0.8 eV, as often high as low. MgO's was about 3 eV too low, and that of an oxide of Al and Ti 1.5 eV too high. So a change in the barrier for electrons between insulators was no better than predicting none. Where our DFT code holds a lanthanide's 4f shell in the core, it uses pslibrary's PAW files with an added f projector. That projector was set by agreement with VASP, so a repeat in VASP isn't wholly independent.", "caveats": ["The learned potential treated Nd as La. DFT has Nd with its 4f shell in the core, so the edges leave out any 4f levels.", "By our own rule, a cell is partly crystallised if its cations' strongest Bragg peak is over half a perfect crystal's. Glassy ones have 0.15 to 0.4 of it, and some lie between.", "The hybrid's gaps of these glasses can miss those of real films by about 2 eV either way. Silica's is 9.9 eV against a measured 8.9 (Afanas'ev and Stesmans, 2000), and MgO's barriers on GaN are 2.3 eV for holes and 0.1 for electrons, against a measured 1.2 and 2.8 (Supardan and colleagues, 2019)."], "caution": "Some of these results are doubtful; see the notes after them.", "quench_ps": 13.8, "partly_crystallised": false, "strongest_bragg_peak_of_the_cations": 0.302, "barriers_ev": {"electrons": -0.453, "holes": 2.387}, "r2scan_gap_at_one_k_point_ev": 1.122, "largest_force_left_ev_angstrom": 0.508, "structure_from_learned_potential": {"lattice_angstrom": [[9.228, 5.328, 0.0], [-9.228, 5.328, 0.0], [0.0, 0.0, 47.373]], "sites_fractional": [["Si", 0.0018, 0.5015, 0.5802], ["Si", 0.1702, 0.8427, 0.5778], ["Si", 0.9955, 0.9973, 0.5792], ["Si", 0.1671, 0.3298, 0.5801], ["Si", 0.3295, 0.6695, 0.5787], ["Si", 0.3385, 0.1675, 0.5789], ["Si", 0.5043, 0.4986, 0.5787], ["Si", 0.6603, 0.8232, 0.5786], ["Si", 0.5029, 0.9964, 0.578], ["Si", 0.6701, 0.3333, 0.5801], ["Si", 0.8402, 0.6697, 0.5784], ["Si", 0.8336, 0.1646, 0.5795], ["C", 0.164, 0.669, 0.5655], ["C", 0.3392, 0.0032, 0.5647], ["C", 0.1672, 0.1643, 0.5664], ["C", 0.334, 0.4999, 0.567], ["C", 0.4987, 0.8294, 0.5647], ["C", 0.5037, 0.333, 0.5657], ["C", 0.6694, 0.6637, 0.565], ["C", 0.829, 0.9962, 0.566], ["C", 0.6692, 0.1672, 0.566], ["C", 0.8353, 0.4991, 0.5661], ["C", 0.0016, 0.8367, 0.5647], ["C", 0.0015, 0.3332, 0.5668], ["Si", 0.1657, 0.6669, 0.5256], ["Si", 0.3344, 0.0007, 0.5252], ["Si", 0.1666, 0.1661, 0.5259], ["Si", 0.3333, 0.4999, 0.5261], ["Si", 0.4997, 0.8325, 0.5252], ["Si", 0.5009, 0.3332, 0.5256], ["Si", 0.6671, 0.6661, 0.5253], ["Si", 0.8323, 0.9993, 0.5257], ["Si", 0.6672, 0.1671, 0.5257], ["Si", 0.8336, 0.4996, 0.5258], ["Si", 0.0001, 0.8341, 0.5252], ["Si", 0.0002, 0.3334, 0.526], ["C", 0.1667, 0.5, 0.5122], ["C", 0.3333, 0.8333, 0.5122], ["C", 0.1667, 1.0, 0.5122], ["C", 0.3333, 0.3333, 0.5122], ["C", 0.5, 0.6667, 0.5122], ["C", 0.5, 0.1667, 0.5122], ["C", 0.6667, 0.5, 0.5122], ["C", 0.8333, 0.8333, 0.5122], ["C", 0.6667, 1.0, 0.5122], ["C", 0.8333, 0.3333, 0.5122], ["C", 0.0, 0.6667, 0.5122], ["C", 0.0, 0.1667, 0.5122], ["Si", 0.1667, 0.5, 0.4722], ["Si", 0.3333, 0.8333, 0.4722], ["Si", 0.1667, 1.0, 0.4722], ["Si", 0.3333, 0.3333, 0.4722], ["Si", 0.5, 0.6667, 0.4722], ["Si", 0.5, 0.1667, 0.4722], ["Si", 0.6667, 0.5, 0.4722], ["Si", 0.8333, 0.8333, 0.4722], ["Si", 0.6667, 1.0, 0.4722], ["Si", 0.8333, 0.3333, 0.4722], ["Si", 0.0, 0.6667, 0.4722], ["Si", 0.0, 0.1667, 0.4722], ["C", 0.1667, 0.6667, 0.4589], ["C", 0.3333, 0.0, 0.4589], ["C", 0.1667, 0.1667, 0.4589], ["C", 0.3333, 0.5, 0.4589], ["C", 0.5, 0.8333, 0.4589], ["C", 0.5, 0.3333, 0.4589], ["C", 0.6667, 0.6667, 0.4589], ["C", 0.8333, 0.0, 0.4589], ["C", 0.6667, 0.1667, 0.4589], ["C", 0.8333, 0.5, 0.4589], ["C", 0.0, 0.8333, 0.4589], ["C", 0.0, 0.3333, 0.4589], ["Si", 0.1667, 0.6667, 0.419], ["Si", 0.3333, 0.0, 0.419], ["Si", 0.1667, 0.1667, 0.419], ["Si", 0.3333, 0.5, 0.419], ["Si", 0.5, 0.8333, 0.419], ["Si", 0.5, 0.3333, 0.419], ["Si", 0.6667, 0.6667, 0.419], ["Si", 0.8333, 0.0, 0.419], ["Si", 0.6667, 0.1667, 0.419], ["Si", 0.8333, 0.5, 0.419], ["Si", 0.0, 0.8333, 0.419], ["Si", 0.0, 0.3333, 0.419], ["C", 1.0, 0.5, 0.4059], ["C", 0.1667, 0.8333, 0.4059], ["C", 0.0, 0.0, 0.4059], ["C", 0.1667, 0.3333, 0.4059], ["C", 0.3333, 0.6667, 0.4059], ["C", 0.3333, 0.1667, 0.4059], ["C", 0.5, 0.5, 0.4059], ["C", 0.6667, 0.8333, 0.4059], ["C", 0.5, 1.0, 0.4059], ["C", 0.6667, 0.3333, 0.4059], ["C", 0.8333, 0.6667, 0.4059], ["C", 0.8333, 0.1667, 0.4059], ["Si", 1.0, 0.5, 0.3659], ["Si", 0.1667, 0.8333, 0.3659], ["Si", 0.0, 0.0, 0.3659], ["Si", 0.1667, 0.3333, 0.3659], ["Si", 0.3333, 0.6667, 0.3659], ["Si", 0.3333, 0.1667, 0.3659], ["Si", 0.5, 0.5, 0.3659], ["Si", 0.6667, 0.8333, 0.3659], ["Si", 0.5, 1.0, 0.3659], ["Si", 0.6667, 0.3333, 0.3659], ["Si", 0.8333, 0.6667, 0.3659], ["Si", 0.8333, 0.1667, 0.3659], ["C", 0.1667, 0.6667, 0.3526], ["C", 0.3333, 0.0, 0.3526], ["C", 0.1667, 0.1667, 0.3526], ["C", 0.3333, 0.5, 0.3526], ["C", 0.5, 0.8333, 0.3526], ["C", 0.5, 0.3333, 0.3526], ["C", 0.6667, 0.6667, 0.3526], ["C", 0.8333, 0.0, 0.3526], ["C", 0.6667, 0.1667, 0.3526], ["C", 0.8333, 0.5, 0.3526], ["C", 0.0, 0.8333, 0.3526], ["C", 0.0, 0.3333, 0.3526], ["H", 0.1667, 0.6667, 0.33], ["H", 0.3333, 0.0, 0.33], ["H", 0.1667, 0.1667, 0.33], ["H", 0.3333, 0.5, 0.33], ["H", 0.5, 0.8333, 0.33], ["H", 0.5, 0.3333, 0.33], ["H", 0.6667, 0.6667, 0.33], ["H", 0.8333, 0.0, 0.33], ["H", 0.6667, 0.1667, 0.33], ["H", 0.8333, 0.5, 0.33], ["H", 0.0, 0.8333, 0.33], ["H", 0.0, 0.3333, 0.33], ["Si", 0.9997, 0.5018, 0.0006], ["Si", 0.1701, 0.8342, 0.9997], ["Si", 0.9967, 0.9964, 0.9977], ["Si", 0.1619, 0.3349, 0.9995], ["Si", 0.3324, 0.6663, 0.0043], ["Si", 0.333, 0.1651, 0.9981], ["Si", 0.4989, 0.4982, 0.9989], ["Si", 0.6629, 0.8295, 0.9994], ["Si", 0.5, 0.0, 0.9986], ["Si", 0.6659, 0.3318, 0.0001], ["Si", 0.8392, 0.67, 0.0002], ["Si", 0.8325, 0.1637, 0.9978], ["C", 0.1662, 0.6672, 0.0144], ["C", 0.3349, 0.0012, 0.0128], ["C", 0.165, 0.1665, 0.0115], ["C", 0.3329, 0.4986, 0.0134], ["C", 0.4995, 0.8344, 0.0137], ["C", 0.498, 0.3317, 0.013], ["C", 0.6666, 0.6646, 0.0127], ["C", 0.8316, 0.9975, 0.0124], ["C", 0.6668, 0.1648, 0.0126], ["C", 0.8326, 0.5001, 0.0137], ["C", 0.0041, 0.8358, 0.0133], ["C", 0.9965, 0.3323, 0.0132], ["Si", 0.1666, 0.6669, 0.0539], ["Si", 0.3338, 0.0008, 0.0527], ["Si", 0.1661, 0.1662, 0.0521], ["Si", 0.3334, 0.4995, 0.0534], ["Si", 0.5002, 0.834, 0.0535], ["Si", 0.4995, 0.3329, 0.0527], ["Si", 0.6668, 0.6662, 0.0527], ["Si", 0.8334, 0.9998, 0.0524], ["Si", 0.6668, 0.1661, 0.0525], ["Si", 0.8329, 0.4998, 0.0531], ["Si", 0.0009, 0.8343, 0.0529], ["Si", 0.9987, 0.3324, 0.0528], ["C", 0.1667, 0.5, 0.0663], ["C", 0.3333, 0.8333, 0.0663], ["C", 0.1667, 1.0, 0.0663], ["C", 0.3333, 0.3333, 0.0663], ["C", 0.5, 0.6667, 0.0663], ["C", 0.5, 0.1667, 0.0663], ["C", 0.6667, 0.5, 0.0663], ["C", 0.8333, 0.8333, 0.0663], ["C", 0.6667, 1.0, 0.0663], ["C", 0.8333, 0.3333, 0.0663], ["C", 0.0, 0.6667, 0.0663], ["C", 0.0, 0.1667, 0.0663], ["Si", 0.1667, 0.5, 0.1063], ["Si", 0.3333, 0.8333, 0.1063], ["Si", 0.1667, 1.0, 0.1063], ["Si", 0.3333, 0.3333, 0.1063], ["Si", 0.5, 0.6667, 0.1063], ["Si", 0.5, 0.1667, 0.1063], ["Si", 0.6667, 0.5, 0.1063], ["Si", 0.8333, 0.8333, 0.1063], ["Si", 0.6667, 1.0, 0.1063], ["Si", 0.8333, 0.3333, 0.1063], ["Si", 0.0, 0.6667, 0.1063], ["Si", 0.0, 0.1667, 0.1063], ["C", 0.1667, 0.6667, 0.1196], ["C", 0.3333, 0.0, 0.1196], ["C", 0.1667, 0.1667, 0.1196], ["C", 0.3333, 0.5, 0.1196], ["C", 0.5, 0.8333, 0.1196], ["C", 0.5, 0.3333, 0.1196], ["C", 0.6667, 0.6667, 0.1196], ["C", 0.8333, 0.0, 0.1196], ["C", 0.6667, 0.1667, 0.1196], ["C", 0.8333, 0.5, 0.1196], ["C", 0.0, 0.8333, 0.1196], ["C", 0.0, 0.3333, 0.1196], ["Si", 0.1667, 0.6667, 0.1595], ["Si", 0.3333, 0.0, 0.1595], ["Si", 0.1667, 0.1667, 0.1595], ["Si", 0.3333, 0.5, 0.1595], ["Si", 0.5, 0.8333, 0.1595], ["Si", 0.5, 0.3333, 0.1595], ["Si", 0.6667, 0.6667, 0.1595], ["Si", 0.8333, 0.0, 0.1595], ["Si", 0.6667, 0.1667, 0.1595], ["Si", 0.8333, 0.5, 0.1595], ["Si", 0.0, 0.8333, 0.1595], ["Si", 0.0, 0.3333, 0.1595], ["C", 1.0, 0.5, 0.1726], ["C", 0.1667, 0.8333, 0.1726], ["C", 0.0, 0.0, 0.1726], ["C", 0.1667, 0.3333, 0.1726], ["C", 0.3333, 0.6667, 0.1726], ["C", 0.3333, 0.1667, 0.1726], ["C", 0.5, 0.5, 0.1726], ["C", 0.6667, 0.8333, 0.1726], ["C", 0.5, 1.0, 0.1726], ["C", 0.6667, 0.3333, 0.1726], ["C", 0.8333, 0.6667, 0.1726], ["C", 0.8333, 0.1667, 0.1726], ["Si", 1.0, 0.5, 0.2126], ["Si", 0.1667, 0.8333, 0.2126], ["Si", 0.0, 0.0, 0.2126], ["Si", 0.1667, 0.3333, 0.2126], ["Si", 0.3333, 0.6667, 0.2126], ["Si", 0.3333, 0.1667, 0.2126], ["Si", 0.5, 0.5, 0.2126], ["Si", 0.6667, 0.8333, 0.2126], ["Si", 0.5, 1.0, 0.2126], ["Si", 0.6667, 0.3333, 0.2126], ["Si", 0.8333, 0.6667, 0.2126], ["Si", 0.8333, 0.1667, 0.2126], ["C", 0.1667, 0.6667, 0.2259], ["C", 0.3333, 0.0, 0.2259], ["C", 0.1667, 0.1667, 0.2259], ["C", 0.3333, 0.5, 0.2259], ["C", 0.5, 0.8333, 0.2259], ["C", 0.5, 0.3333, 0.2259], ["C", 0.6667, 0.6667, 0.2259], ["C", 0.8333, 0.0, 0.2259], ["C", 0.6667, 0.1667, 0.2259], ["C", 0.8333, 0.5, 0.2259], ["C", 0.0, 0.8333, 0.2259], ["C", 0.0, 0.3333, 0.2259], ["H", 0.1667, 0.6667, 0.2485], ["H", 0.3333, 0.0, 0.2485], ["H", 0.1667, 0.1667, 0.2485], ["H", 0.3333, 0.5, 0.2485], ["H", 0.5, 0.8333, 0.2485], ["H", 0.5, 0.3333, 0.2485], ["H", 0.6667, 0.6667, 0.2485], ["H", 0.8333, 0.0, 0.2485], ["H", 0.6667, 0.1667, 0.2485], ["H", 0.8333, 0.5, 0.2485], ["H", 0.0, 0.8333, 0.2485], ["H", 0.0, 0.3333, 0.2485], ["Y", 0.0802, 0.9268, 0.7012], ["O", 0.7481, 0.6506, 0.7892], ["Nd", 0.8663, 0.5308, 0.7166], ["O", 0.0232, 0.9652, 0.7917], ["O", 0.0718, 0.2909, 0.797], ["O", 0.1771, 0.3541, 0.9023], ["Nd", 0.798, 0.4073, 0.8638], ["O", 0.4922, 0.3791, 0.9123], ["O", 0.8569, 0.6783, 0.6127], ["O", 0.6269, 0.4076, 0.7337], ["Nd", 0.7002, 0.5532, 0.6453], ["Y", 0.0161, 0.9601, 0.8371], ["O", 0.0389, 0.7727, 0.8395], ["O", 0.4957, 0.9924, 0.9642], ["Nd", 0.2258, 0.7504, 0.8591], ["Nd", 0.1483, 0.7194, 0.6446], ["O", 0.9814, 0.9973, 0.6141], ["O", 0.4156, 0.9656, 0.8357], ["O", 0.6516, 0.1406, 0.7673], ["Y", 0.7907, 0.9392, 0.9329], ["O", 0.8408, 0.0071, 0.8462], ["Nd", 0.6133, 0.9804, 0.8687], ["O", 0.8552, 0.6792, 0.9661], ["Nd", 0.2151, 0.1984, 0.7754], ["O", 0.267, 0.7835, 0.7705], ["O", 0.2062, 0.1693, 0.8454], ["Nd", 0.4299, 0.6633, 0.7109], ["O", 0.8374, 0.1616, 0.9635], ["O", 0.2667, 0.0291, 0.671], ["O", 0.0122, 0.5196, 0.9669], ["Nd", 0.0232, 0.7302, 0.7866], ["O", 0.5126, 0.4949, 0.6136], ["O", 0.1546, 0.5861, 0.8205], ["O", 0.6415, 0.8199, 0.9658], ["O", 0.3608, 0.4765, 0.7961], ["O", 0.9291, 0.5005, 0.7644], ["O", 0.4123, 0.179, 0.7944], ["Y", 0.0862, 0.2513, 0.708], ["O", 0.7903, 0.411, 0.9121], ["O", 0.0033, 0.503, 0.6156], ["Nd", 0.8008, 0.8626, 0.7587], ["O", 0.0062, 0.9975, 0.9045], ["O", 0.1794, 0.8715, 0.6118], ["O", 0.8023, 0.1128, 0.904], ["O", 0.6314, 0.8675, 0.7268], ["O", 0.3489, 0.173, 0.6138], ["Nd", 0.9759, 0.3748, 0.9316], ["O", 0.9663, 0.6947, 0.6785], ["O", 0.9538, 0.7776, 0.7376], ["O", 0.9875, 0.0387, 0.6782], ["O", 0.5092, 0.9872, 0.6122], ["Y", 0.1651, 0.1329, 0.641], ["O", 0.7572, 0.7097, 0.9115], ["Nd", 0.1757, 0.5239, 0.7728], ["Nd", 0.5421, 0.5925, 0.8864], ["O", 0.2597, 0.4373, 0.7333], ["O", 0.1616, 0.3521, 0.9654], ["O", 0.1688, 0.3206, 0.6151], ["Nd", 0.725, 0.1168, 0.7215], ["Y", 0.5609, 0.6408, 0.8132], ["Y", 0.2962, 0.3121, 0.9371], ["Nd", 0.2119, 0.4198, 0.8389], ["O", 0.9854, 0.982, 0.9633], ["Nd", 0.0477, 0.8348, 0.9281], ["Y", 0.4639, 0.956, 0.7899], ["Y", 0.9971, 0.1656, 0.8814], ["O", 0.5329, 0.5648, 0.681], ["O", 0.6437, 0.7975, 0.613], ["O", 0.6199, 0.869, 0.7963], ["O", 0.9338, 0.34, 0.6992], ["Nd", 0.6552, 0.3703, 0.781], ["O", 0.664, 0.3315, 0.966], ["O", 0.4346, 0.6596, 0.8505], ["O", 0.3344, 0.164, 0.9634], ["O", 0.9521, 0.313, 0.8527], ["O", 0.6973, 0.2727, 0.8221], ["O", 0.6887, 0.0884, 0.6694], ["O", 0.313, 0.675, 0.6129], ["Nd", 0.835, 0.1657, 0.8079], ["O", 0.3049, 0.6757, 0.6751], ["O", 0.5477, 0.8177, 0.905], ["O", 0.8337, 0.1611, 0.6148], ["Nd", 0.44, 0.3182, 0.7013], ["O", 0.6593, 0.3529, 0.6745], ["Y", 0.4422, 0.199, 0.8414], ["Nd", 0.3473, 0.7731, 0.9361], ["Nd", 0.4887, 0.1133, 0.6452], ["O", 0.1816, 0.8287, 0.9657], ["O", 0.2491, 0.3149, 0.6731], ["Nd", 0.3473, 0.5237, 0.6415], ["O", 0.4891, 0.4891, 0.9644], ["O", 0.6758, 0.3338, 0.6155], ["O", 0.2142, 0.1389, 0.7266], ["O", 0.5685, 0.4635, 0.8458], ["O", 0.3383, 0.9479, 0.9094], ["O", 0.1385, 0.6504, 0.9044], ["Nd", 0.8565, 0.3246, 0.6496], ["Nd", 0.7789, 0.9606, 0.6443], ["O", 0.5877, 0.1893, 0.8757], ["Y", 0.6944, 0.517, 0.939], ["Nd", 0.5341, 0.1648, 0.9266], ["O", 0.9201, 0.1113, 0.7419]]}, "structure_after_r2scan": {"lattice_angstrom": [[9.228, 5.328, 0.0], [-9.228, 5.328, 0.0], [0.0, 0.0, 47.373]], "sites_fractional": [["Si", 0.9999, 0.5001, 0.5794], ["Si", 0.1717, 0.8454, 0.5785], ["Si", 0.9957, 0.0001, 0.5793], ["Si", 0.1687, 0.3343, 0.5795], ["Si", 0.3284, 0.6709, 0.5783], ["Si", 0.3364, 0.1689, 0.5786], ["Si", 0.5023, 0.5002, 0.5784], ["Si", 0.661, 0.824, 0.5794], ["Si", 0.5054, 0.9987, 0.5785], ["Si", 0.6681, 0.3346, 0.5794], ["Si", 0.8408, 0.6699, 0.5784], ["Si", 0.8346, 0.1696, 0.5792], ["C", 0.1627, 0.6703, 0.5656], ["C", 0.3401, 0.0048, 0.5651], ["C", 0.1666, 0.1665, 0.5662], ["C", 0.3341, 0.5027, 0.5662], ["C", 0.4994, 0.8307, 0.5651], ["C", 0.5017, 0.3343, 0.5655], ["C", 0.6698, 0.6651, 0.5653], ["C", 0.8285, 0.9985, 0.5665], ["C", 0.6693, 0.1692, 0.5657], ["C", 0.8344, 0.4995, 0.5657], ["C", 0.0025, 0.8388, 0.5652], ["C", 0.0024, 0.3346, 0.5662], ["Si", 0.1653, 0.6672, 0.5256], ["Si", 0.3347, 0.0009, 0.5254], ["Si", 0.1665, 0.1663, 0.5258], ["Si", 0.3335, 0.5005, 0.5258], ["Si", 0.4999, 0.8327, 0.5254], ["Si", 0.5006, 0.3334, 0.5255], ["Si", 0.6672, 0.6664, 0.5255], ["Si", 0.8319, 0.9994, 0.526], ["Si", 0.6672, 0.1673, 0.5257], ["Si", 0.8334, 0.4996, 0.5257], ["Si", 0.0004, 0.8345, 0.5255], ["Si", 0.0003, 0.3336, 0.5258], ["C", 0.1667, 0.5, 0.5122], ["C", 0.3333, 0.8333, 0.5122], ["C", 0.1667, 1.0, 0.5122], ["C", 0.3333, 0.3333, 0.5122], ["C", 0.5, 0.6667, 0.5122], ["C", 0.5, 0.1667, 0.5122], ["C", 0.6667, 0.5, 0.5122], ["C", 0.8333, 0.8333, 0.5122], ["C", 0.6667, 1.0, 0.5122], ["C", 0.8333, 0.3333, 0.5122], ["C", 0.0, 0.6667, 0.5122], ["C", 0.0, 0.1667, 0.5122], ["Si", 0.1667, 0.5, 0.4722], ["Si", 0.3333, 0.8333, 0.4722], ["Si", 0.1667, 1.0, 0.4722], ["Si", 0.3333, 0.3333, 0.4722], ["Si", 0.5, 0.6667, 0.4722], ["Si", 0.5, 0.1667, 0.4722], ["Si", 0.6667, 0.5, 0.4722], ["Si", 0.8333, 0.8333, 0.4722], ["Si", 0.6667, 1.0, 0.4722], ["Si", 0.8333, 0.3333, 0.4722], ["Si", 0.0, 0.6667, 0.4722], ["Si", 0.0, 0.1667, 0.4722], ["C", 0.1667, 0.6667, 0.4589], ["C", 0.3333, 0.0, 0.4589], ["C", 0.1667, 0.1667, 0.4589], ["C", 0.3333, 0.5, 0.4589], ["C", 0.5, 0.8333, 0.4589], ["C", 0.5, 0.3333, 0.4589], ["C", 0.6667, 0.6667, 0.4589], ["C", 0.8333, 0.0, 0.4589], ["C", 0.6667, 0.1667, 0.4589], ["C", 0.8333, 0.5, 0.4589], ["C", 0.0, 0.8333, 0.4589], ["C", 0.0, 0.3333, 0.4589], ["Si", 0.1667, 0.6667, 0.419], ["Si", 0.3333, 0.0, 0.419], ["Si", 0.1667, 0.1667, 0.419], ["Si", 0.3333, 0.5, 0.419], ["Si", 0.5, 0.8333, 0.419], ["Si", 0.5, 0.3333, 0.419], ["Si", 0.6667, 0.6667, 0.419], ["Si", 0.8333, 0.0, 0.419], ["Si", 0.6667, 0.1667, 0.419], ["Si", 0.8333, 0.5, 0.419], ["Si", 0.0, 0.8333, 0.419], ["Si", 0.0, 0.3333, 0.419], ["C", 1.0, 0.5, 0.4059], ["C", 0.1667, 0.8333, 0.4059], ["C", 0.0, 0.0, 0.4059], ["C", 0.1667, 0.3333, 0.4059], ["C", 0.3333, 0.6667, 0.4059], ["C", 0.3333, 0.1667, 0.4059], ["C", 0.5, 0.5, 0.4059], ["C", 0.6667, 0.8333, 0.4059], ["C", 0.5, 1.0, 0.4059], ["C", 0.6667, 0.3333, 0.4059], ["C", 0.8333, 0.6667, 0.4059], ["C", 0.8333, 0.1667, 0.4059], ["Si", 1.0, 0.5, 0.3659], ["Si", 0.1667, 0.8333, 0.3659], ["Si", 0.0, 0.0, 0.3659], ["Si", 0.1667, 0.3333, 0.3659], ["Si", 0.3333, 0.6667, 0.3659], ["Si", 0.3333, 0.1667, 0.3659], ["Si", 0.5, 0.5, 0.3659], ["Si", 0.6667, 0.8333, 0.3659], ["Si", 0.5, 1.0, 0.3659], ["Si", 0.6667, 0.3333, 0.3659], ["Si", 0.8333, 0.6667, 0.3659], ["Si", 0.8333, 0.1667, 0.3659], ["C", 0.1667, 0.6667, 0.3526], ["C", 0.3333, 0.0, 0.3526], ["C", 0.1667, 0.1667, 0.3526], ["C", 0.3333, 0.5, 0.3526], ["C", 0.5, 0.8333, 0.3526], ["C", 0.5, 0.3333, 0.3526], ["C", 0.6667, 0.6667, 0.3526], ["C", 0.8333, 0.0, 0.3526], ["C", 0.6667, 0.1667, 0.3526], ["C", 0.8333, 0.5, 0.3526], ["C", 0.0, 0.8333, 0.3526], ["C", 0.0, 0.3333, 0.3526], ["H", 0.1667, 0.6667, 0.33], ["H", 0.3333, 0.0, 0.33], ["H", 0.1667, 0.1667, 0.33], ["H", 0.3333, 0.5, 0.33], ["H", 0.5, 0.8333, 0.33], ["H", 0.5, 0.3333, 0.33], ["H", 0.6667, 0.6667, 0.33], ["H", 0.8333, 0.0, 0.33], ["H", 0.6667, 0.1667, 0.33], ["H", 0.8333, 0.5, 0.33], ["H", 0.0, 0.8333, 0.33], ["H", 0.0, 0.3333, 0.33], ["Si", 0.999, 0.5015, 0.0001], ["Si", 0.17, 0.8356, 0.9978], ["Si", 0.9963, 0.9967, 0.9975], ["Si", 0.1603, 0.3334, 0.9999], ["Si", 0.3323, 0.6656, 0.0083], ["Si", 0.3329, 0.1653, 0.9977], ["Si", 0.4989, 0.4977, 0.9993], ["Si", 0.6629, 0.8274, 0.9996], ["Si", 0.499, 0.0008, 0.9973], ["Si", 0.6649, 0.3306, 0.0004], ["Si", 0.8376, 0.67, 0.0001], ["Si", 0.8313, 0.1631, 0.9991], ["C", 0.1663, 0.6682, 0.0135], ["C", 0.3342, 0.0005, 0.0119], ["C", 0.1648, 0.1662, 0.0114], ["C", 0.3322, 0.498, 0.0134], ["C", 0.4991, 0.8346, 0.013], ["C", 0.4976, 0.3314, 0.0129], ["C", 0.6659, 0.6637, 0.0129], ["C", 0.8308, 0.9966, 0.0126], ["C", 0.665, 0.1633, 0.0125], ["C", 0.8322, 0.5001, 0.0132], ["C", 0.004, 0.8353, 0.0125], ["C", 0.9958, 0.3324, 0.0133], ["Si", 0.166, 0.6672, 0.0539], ["Si", 0.3336, 0.0008, 0.0522], ["Si", 0.1658, 0.1657, 0.0521], ["Si", 0.3333, 0.4988, 0.054], ["Si", 0.5005, 0.8348, 0.0537], ["Si", 0.4996, 0.3328, 0.0527], ["Si", 0.6671, 0.6658, 0.0528], ["Si", 0.8335, 0.9993, 0.0525], ["Si", 0.666, 0.1658, 0.0526], ["Si", 0.8326, 0.4995, 0.0529], ["Si", 0.0013, 0.8346, 0.0525], ["Si", 0.9982, 0.3323, 0.0529], ["C", 0.1667, 0.5, 0.0663], ["C", 0.3333, 0.8333, 0.0663], ["C", 0.1667, 1.0, 0.0663], ["C", 0.3333, 0.3333, 0.0663], ["C", 0.5, 0.6667, 0.0663], ["C", 0.5, 0.1667, 0.0663], ["C", 0.6667, 0.5, 0.0663], ["C", 0.8333, 0.8333, 0.0663], ["C", 0.6667, 1.0, 0.0663], ["C", 0.8333, 0.3333, 0.0663], ["C", 0.0, 0.6667, 0.0663], ["C", 0.0, 0.1667, 0.0663], ["Si", 0.1667, 0.5, 0.1063], ["Si", 0.3333, 0.8333, 0.1063], ["Si", 0.1667, 1.0, 0.1063], ["Si", 0.3333, 0.3333, 0.1063], ["Si", 0.5, 0.6667, 0.1063], ["Si", 0.5, 0.1667, 0.1063], ["Si", 0.6667, 0.5, 0.1063], ["Si", 0.8333, 0.8333, 0.1063], ["Si", 0.6667, 1.0, 0.1063], ["Si", 0.8333, 0.3333, 0.1063], ["Si", 0.0, 0.6667, 0.1063], ["Si", 0.0, 0.1667, 0.1063], ["C", 0.1667, 0.6667, 0.1196], ["C", 0.3333, 0.0, 0.1196], ["C", 0.1667, 0.1667, 0.1196], ["C", 0.3333, 0.5, 0.1196], ["C", 0.5, 0.8333, 0.1196], ["C", 0.5, 0.3333, 0.1196], ["C", 0.6667, 0.6667, 0.1196], ["C", 0.8333, 0.0, 0.1196], ["C", 0.6667, 0.1667, 0.1196], ["C", 0.8333, 0.5, 0.1196], ["C", 0.0, 0.8333, 0.1196], ["C", 0.0, 0.3333, 0.1196], ["Si", 0.1667, 0.6667, 0.1595], ["Si", 0.3333, 0.0, 0.1595], ["Si", 0.1667, 0.1667, 0.1595], ["Si", 0.3333, 0.5, 0.1595], ["Si", 0.5, 0.8333, 0.1595], ["Si", 0.5, 0.3333, 0.1595], ["Si", 0.6667, 0.6667, 0.1595], ["Si", 0.8333, 0.0, 0.1595], ["Si", 0.6667, 0.1667, 0.1595], ["Si", 0.8333, 0.5, 0.1595], ["Si", 0.0, 0.8333, 0.1595], ["Si", 0.0, 0.3333, 0.1595], ["C", 1.0, 0.5, 0.1726], ["C", 0.1667, 0.8333, 0.1726], ["C", 0.0, 0.0, 0.1726], ["C", 0.1667, 0.3333, 0.1726], ["C", 0.3333, 0.6667, 0.1726], ["C", 0.3333, 0.1667, 0.1726], ["C", 0.5, 0.5, 0.1726], ["C", 0.6667, 0.8333, 0.1726], ["C", 0.5, 1.0, 0.1726], ["C", 0.6667, 0.3333, 0.1726], ["C", 0.8333, 0.6667, 0.1726], ["C", 0.8333, 0.1667, 0.1726], ["Si", 1.0, 0.5, 0.2126], ["Si", 0.1667, 0.8333, 0.2126], ["Si", 0.0, 0.0, 0.2126], ["Si", 0.1667, 0.3333, 0.2126], ["Si", 0.3333, 0.6667, 0.2126], ["Si", 0.3333, 0.1667, 0.2126], ["Si", 0.5, 0.5, 0.2126], ["Si", 0.6667, 0.8333, 0.2126], ["Si", 0.5, 1.0, 0.2126], ["Si", 0.6667, 0.3333, 0.2126], ["Si", 0.8333, 0.6667, 0.2126], ["Si", 0.8333, 0.1667, 0.2126], ["C", 0.1667, 0.6667, 0.2259], ["C", 0.3333, 0.0, 0.2259], ["C", 0.1667, 0.1667, 0.2259], ["C", 0.3333, 0.5, 0.2259], ["C", 0.5, 0.8333, 0.2259], ["C", 0.5, 0.3333, 0.2259], ["C", 0.6667, 0.6667, 0.2259], ["C", 0.8333, 0.0, 0.2259], ["C", 0.6667, 0.1667, 0.2259], ["C", 0.8333, 0.5, 0.2259], ["C", 0.0, 0.8333, 0.2259], ["C", 0.0, 0.3333, 0.2259], ["H", 0.1667, 0.6667, 0.2485], ["H", 0.3333, 0.0, 0.2485], ["H", 0.1667, 0.1667, 0.2485], ["H", 0.3333, 0.5, 0.2485], ["H", 0.5, 0.8333, 0.2485], ["H", 0.5, 0.3333, 0.2485], ["H", 0.6667, 0.6667, 0.2485], ["H", 0.8333, 0.0, 0.2485], ["H", 0.6667, 0.1667, 0.2485], ["H", 0.8333, 0.5, 0.2485], ["H", 0.0, 0.8333, 0.2485], ["H", 0.0, 0.3333, 0.2485], ["Y", 0.0885, 0.9873, 0.7053], ["O", 0.7417, 0.6573, 0.7854], ["Nd", 0.8688, 0.546, 0.7158], ["O", 0.011, 0.9965, 0.7873], ["O", 0.058, 0.3214, 0.7962], ["O", 0.1614, 0.3556, 0.9053], ["Nd", 0.8097, 0.4461, 0.8691], ["O", 0.4902, 0.3753, 0.9119], ["O", 0.8609, 0.6746, 0.6125], ["O", 0.6349, 0.3936, 0.7297], ["Nd", 0.6923, 0.5604, 0.6442], ["Y", 0.9909, 0.9819, 0.8322], ["O", 0.0553, 0.823, 0.8322], ["O", 0.4973, 0.9932, 0.9624], ["Nd", 0.2282, 0.8002, 0.8549], ["Nd", 0.1231, 0.6985, 0.6415], ["O", 0.9832, 0.006, 0.6141], ["O", 0.4465, 0.9949, 0.8315], ["O", 0.6621, 0.1561, 0.7707], ["Y", 0.7863, 0.9613, 0.9358], ["O", 0.8199, 0.0317, 0.8453], ["Nd", 0.6037, 0.9801, 0.8721], ["O", 0.8477, 0.6801, 0.9656], ["Nd", 0.2183, 0.2433, 0.7777], ["O", 0.2587, 0.8066, 0.7705], ["O", 0.1552, 0.1918, 0.8448], ["Nd", 0.4186, 0.6753, 0.7085], ["O", 0.8349, 0.1597, 0.9644], ["O", 0.2806, 0.0816, 0.6759], ["O", 0.0134, 0.5219, 0.9664], ["Nd", 0.0219, 0.7678, 0.7819], ["O", 0.5052, 0.4973, 0.6132], ["O", 0.1636, 0.62, 0.8231], ["O", 0.6414, 0.814, 0.966], ["O", 0.346, 0.4929, 0.7972], ["O", 0.9394, 0.5336, 0.764], ["O", 0.4273, 0.2529, 0.7942], ["Y", 0.0831, 0.2936, 0.708], ["O", 0.7922, 0.4, 0.9161], ["O", 0.9965, 0.4941, 0.6148], ["Nd", 0.7857, 0.8821, 0.7577], ["O", 0.972, 0.9889, 0.9042], ["O", 0.1867, 0.8759, 0.6127], ["O", 0.7892, 0.124, 0.9058], ["O", 0.5974, 0.8818, 0.7302], ["O", 0.3409, 0.1745, 0.6136], ["Nd", 0.9696, 0.3568, 0.9348], ["O", 0.9226, 0.6357, 0.6716], ["O", 0.95, 0.8026, 0.7343], ["O", 0.9841, 0.0561, 0.6757], ["O", 0.5213, 0.9948, 0.6125], ["Y", 0.1618, 0.1526, 0.6409], ["O", 0.7776, 0.6603, 0.9043], ["Nd", 0.1689, 0.5534, 0.7751], ["Nd", 0.5507, 0.5956, 0.8873], ["O", 0.2432, 0.4785, 0.7345], ["O", 0.1605, 0.3522, 0.9658], ["O", 0.1761, 0.3339, 0.6145], ["Nd", 0.715, 0.132, 0.7204], ["Y", 0.5562, 0.6387, 0.8136], ["Y", 0.2969, 0.3129, 0.938], ["Nd", 0.2079, 0.4483, 0.8405], ["O", 0.9831, 0.9849, 0.9631], ["Nd", 0.0112, 0.8187, 0.9281], ["Y", 0.4794, 0.9496, 0.787], ["Y", 0.9902, 0.1731, 0.8812], ["O", 0.528, 0.5782, 0.6804], ["O", 0.6496, 0.799, 0.6141], ["O", 0.6144, 0.8524, 0.7937], ["O", 0.9143, 0.3566, 0.6995], ["Nd", 0.6677, 0.3984, 0.7778], ["O", 0.6619, 0.3264, 0.9661], ["O", 0.4409, 0.6643, 0.8518], ["O", 0.3351, 0.1662, 0.963], ["O", 0.9571, 0.346, 0.8558], ["O", 0.7143, 0.3357, 0.8222], ["O", 0.6794, 0.0998, 0.6697], ["O", 0.3074, 0.6747, 0.6124], ["Nd", 0.8347, 0.2121, 0.8135], ["O", 0.288, 0.678, 0.6731], ["O", 0.5654, 0.8111, 0.9074], ["O", 0.8391, 0.178, 0.6146], ["Nd", 0.4356, 0.3291, 0.6988], ["O", 0.6134, 0.3394, 0.669], ["Y", 0.4888, 0.2387, 0.8387], ["Nd", 0.3451, 0.7962, 0.932], ["Nd", 0.4717, 0.1134, 0.6437], ["O", 0.1803, 0.8293, 0.9634], ["O", 0.2396, 0.3389, 0.6737], ["Nd", 0.3485, 0.5345, 0.6408], ["O", 0.4868, 0.4878, 0.9646], ["O", 0.6686, 0.3348, 0.6147], ["O", 0.2177, 0.1866, 0.7291], ["O", 0.5808, 0.4863, 0.847], ["O", 0.409, 0.965, 0.8997], ["O", 0.1357, 0.7198, 0.9006], ["Nd", 0.8298, 0.333, 0.6491], ["Nd", 0.7785, 0.984, 0.642], ["O", 0.6112, 0.2189, 0.8742], ["Y", 0.6879, 0.5097, 0.9405], ["Nd", 0.5612, 0.182, 0.9247], ["O", 0.9067, 0.1099, 0.7336]]}, "definitions": "The barrier for holes is the channel's valence edge less the insulator's, and that for electrons is the insulator's conduction edge less the channel's. By our own rule, the glass's valence edge passes over one filled level for every 20 anions, which in oxides usually puts it 0.2 to 0.7 eV under the highest, and with nitrogen can put it further. Its conduction edge passes over up to as many empty levels that are spread over fewer than ten atoms.", "notes_on_the_results": {"caveats": ["Half or more of this design's stacks partly crystallised, so its mean barriers aren't those of a wholly amorphous insulator."]}, "run_times": ["r²SCAN and HSE06 on the channel's crystal in our DFT code (8 atoms): 8 s on 16 vCPUs (Intel Xeon).", "melt, quench and vibrations of the glass with PET-MAD, 6 runs (100 atoms): 1,674 to 1,857 s each on 4 vCPUs (AMD EPYC).", "r²SCAN relaxation of the glass in our DFT code, 6 runs (100 atoms): 216 to 1,035 s each on 16 vCPUs (Intel Xeon).", "levels of the glass in our DFT code, once with HSE06 and twice with dielectric-dependent PBE0, 6 runs (100 atoms): 353 to 1,358 s each on 16 vCPUs (Intel Xeon).", "melt and quench of the insulator on the channel with PET-MAD, 10 runs (270 atoms): 1,074 to 1,555 s each on 16 vCPUs (AMD EPYC).", "r²SCAN relaxation of the stack in our DFT code, 10 runs (366 atoms): 333 to 855 s each on 16 vCPUs (Intel Xeon)."]}